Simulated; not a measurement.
{"formula": "CrSn2O5", "space_group": "P-1", "property": "relaxed structure and formation energy", "method": {"name": "r²SCAN+U (U = 1 eV on Cr)", "program": "dft", "known_error": "On oxides and halides with a U in our tests, it missed measured formation enthalpies by 0.03 eV per atom and volumes by 1% on average. Its competing phases and elements may have used any of our builds. Put on one zero, their energies agreed within 0.13 meV per atom in nine of ten, but about one magnetic run in fifty ended in another state."}, "notes": ["A learned potential took the relaxation's first steps, and DFT finished it. No distortion of lower symmetry was looked for, except any that an order of spins or orbitals brings, so the crystal may be unstable against one.", "The values with spin–orbit coupling rest on a further run, with no atom moved and the spins started along c. All the others leave it out.", "The hull is built from a list of measured and predicted phases of these elements, in the same method. Most of those were relaxed by a learned potential and then loosely by DFT, which in a few left the potential's cell as it was.", "The energies of the metals with a U, and of O₂, F₂ and Cl₂, each have a shift that is fitted to measured formation enthalpies.", "The states at the Fermi level are averaged over about 0.1 eV.", "A label such as Cr1 counts that element's sites, in the structure's order.", "The formation energy is relative to Cr's fitted energy, grey Sn and O₂'s fitted energy.", "Our list of phases has no other structure of this formula, so none was compared.", "r²SCAN+U can choose the wrong magnetic order, or give one to a crystal that really has none.", "With a U, an order of the d orbitals can distort a crystal far more than it really does."], "caution": "Some of these results are doubtful; see the notes after them.", "values": {"formation_energy_eV_per_atom": -1.828, "energy_above_hull_meV_per_atom": 206, "band_gap_eV": 0.0, "states_at_fermi_level_per_eV_per_atom": 0.18, "unenhanced_sommerfeld_coefficient_mJ_per_K2_per_mol_of_atoms": 0.43, "density_g_per_cm3": 6.22, "volume_Å3_per_atom": 12.33, "magnetic_order": "antiferromagnetic", "kind_of_order_is_decided_in_this_method": true, "net_moment_μB_per_formula_unit": 0.0, "formation_energy_with_spin_orbit_eV_per_atom": -1.822, "band_gap_with_spin_orbit_eV": 0.0, "states_at_fermi_level_with_spin_orbit_per_eV_per_atom": 0.18, "dimensions_of_bonding": 3, "is_polar": false, "nearest_neighbours_Å": {"Sn–O": 2.0, "Cr–O": 2.04}, "neighbours": {"Cr1": "6 O (2 at 2.04, 2 at 2.05 and 2 at 2.29 Å) [CrO₆ octahedron, uneven bonds, angles 79 to 101°]", "Cr2": "6 O (2 at 2.05, 2 at 2.08 and 2 at 2.45 Å) [CrO₆ octahedron, uneven bonds, angles 76 to 104°]", "Sn1 and Sn2": "6 O at 2.00 to 2.31 Å [SnO₆ octahedron, uneven bonds, angles 75 to 110°]", "O1 and O4": "2 Sn at 2.00 to 2.04 Å and 1 Cr at 2.05 Å", "O2": "2 Cr at 2.04 and 2.45 Å and 2 Sn at 2.09 and 2.10 Å", "O3 and O5": "1 Cr at 2.08 to 2.29 Å and 3 Sn at 2.08 to 2.31 Å"}, "shortest_distances_of_other_pairs_Å": {"Sn–Sn": 3.0, "Cr–Sn": 3.18, "Cr–Cr": 3.72}, "lowest_mixture_of_other_formulas": [{"formula": "SnO2", "space_group": "P4_2/mnm", "share_of_atoms": 0.656, "formation_energy_eV_per_atom": -1.968, "structure_is_from": "the Materials Project"}, {"formula": "Cr2O3", "space_group": "R-3c", "share_of_atoms": 0.312, "formation_energy_eV_per_atom": -2.375, "structure_is_from": "the Materials Project"}, {"formula": "Sn", "share_of_atoms": 0.031}], "energy_above_that_mixture_meV_per_atom": 206}, "structure": {"cell": {"a": 5.45, "b": 5.788, "c": 7.447, "alpha": 107.42, "beta": 94.76, "gamma": 114.88}, "sites": [["Cr", "1a", 0, 0, 0], ["Cr", "1b", 0, 0, 0.5], ["Sn", "2i", 0.3609, 0.7314, 0.2777], ["Sn", "2i", 0.3641, 0.7373, 0.783], ["O", "2i", 0.0196, 0.3668, 0.1611], ["O", "2i", 0.2334, 0.0085, 0.2327], ["O", "2i", 0.2657, 0.8409, 0.5479], ["O", "2i", 0.3426, 0.3728, 0.6472], ["O", "2i", 0.4322, 0.1725, 0.9373]], "relaxed_in": "r²SCAN+U (U = 1 eV on Cr)", "before_relaxation": {"source": "a calculated one from the Open Quantum Materials Database", "space_group": "C2/c", "cell": {"a": 10.558, "b": 5.456, "c": 7.364, "beta": 111.31}, "sites": [["Cr", "4a", 0, 0, 0], ["Sn", "8f", 0.1346, 0.4939, 0.222], ["O", "4e", 0, 0.2141, 0.25], ["O", "8f", 0.0856, 0.35, 0.9445], ["O", "8f", 0.1832, 0.1638, 0.6519]]}}, "notes_on_the_results": {"notes": ["The crystal's relaxation began in space group C2/c with 16 atoms in the primitive cell, and didn't keep that symmetry.", "Through its 6 O, each Cr shares edges with 4 Sn, and corners with 2 Cr (Cr–O–Cr 112°) and 6 Sn. Through its 6 O, each Sn shares a face with 1 Sn, edges with 2 Cr and 1 Sn, and corners with 3 Cr and 4 Sn (Sn–O–Sn 123 to 128°).", "Occupations of the d shells' natural orbitals, out of 1 for each spin, with U = 1 eV on Cr: Cr2, majority 0.99 × 2, 0.98, 0.94, 0.22 and minority 0.16, 0.08, 0.05, 0.04, 0.03; Cr1, majority 0.99, 0.98 × 2, 0.77, 0.25 and minority 0.18, 0.11, 0.07, 0.04 × 2.", "The electrons with a U may settle in several states, and this is the lowest that a search found in this cell. The orbitals with a U have less symmetry than the starting structure, and the atoms were free to follow.", "Its Fermi level lies about 1.0 eV above a gap of about 0.4 eV, with 4 electrons between them for every 32 atoms.", "The crystal comes out as a metal with its U, which suits insulators: a U favours moments, and an order of charges or orbitals that would open a gap can be missed."]}, "run_times": {"relaxation_and_ground_state": ["The learned potential PET-OMat, first guess at the structure, which DFT may not use (16 atoms): 7 s on 4 vCPUs (Intel Xeon).", "r²SCAN+U single point, 2 runs (16 atoms, 48 k-points, spin-polarised): 18 to 19 s each on 4 vCPUs (Intel Xeon).", "r²SCAN+U single point, 43 runs (spin-polarised): from 9 s (16 atoms, 144 k-points, light settings) to 2.0 min (32 atoms, 240 k-points) on 16 vCPUs (AMD EPYC), summing to 21 min.", "r²SCAN+U search for the lowest filling of the orbitals, 3 runs (spin-polarised, light settings): from 25 s (16 atoms, 15 k-points) to 48 s (16 atoms, 18 k-points) on 4 vCPUs, summing to 1.9 min.", "r²SCAN+U relaxation, 5 runs (spin-polarised): from 36 s (16 atoms, 200 k-points, 8 steps) to 4.0 min (32 atoms, 240 k-points, 13 steps) on 16 vCPUs (AMD EPYC), summing to 11 min.", "r²SCAN+U single point with band energies (32 atoms, 240 k-points, bands at 313 k-points, spin-polarised): 3.0 min on 16 vCPUs (AMD EPYC).", "r²SCAN+U single point with density of states (32 atoms, 60 k-points, 480-point k-mesh for the density of states, spin-polarised): 62 s on 16 vCPUs (AMD EPYC).", "r²SCAN+U+SOC single point with density of states (32 atoms, 60 k-points, 480-point k-mesh for the density of states): 5.3 min on 16 vCPUs (AMD EPYC).", "Together these used 11 vCPU-hours."]}}